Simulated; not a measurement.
{"formula": "RhCuGa2", "space_group": "Cmme", "property": "Bader charges", "method": {"name": "r²SCAN, with Bader's analysis of the density", "program": "our DFT code", "known_error": "In our tests on over 100 crystals, our DFT code's and VASP's mean charges of an element differed by 0.01 e in the median, and by about 0.3 e at most, in perchlorates, where our DFT code's match a calculation with all the electrons."}, "notes": ["Sites are numbered by element in the order of the structure's list, and are given only where an element's atoms differ by 0.05 e or more.", "A Bader charge is not an oxidation state: in a salt it's usually smaller, and in an alloy it also counts how the atoms share the space.", "Our own script averages the atoms' charges, and gives any maximum of the density on a bond between two like atoms of a non-metal or metalloid to those atoms.", "Electrons between the atoms, as in an electride, count as an atom's unless the density has a maximum there."], "values": {"mean_charges_e": {"Rh": -0.75, "Cu": -0.1, "Ga": 0.42}, "charges_of_unlike_sites_e": {"Ga1": 0.38, "Ga2": 0.47}, "mean_basin_volumes_Å3": {"Rh": 17.0, "Cu": 12.3, "Ga": 12.2}}, "structure": {"cell": {"a": 5.092, "b": 8.175, "c": 5.157}, "sites": [["Rh", "4g", 0, 0.25, 0.3174], ["Cu", "4a", 0.25, 0, 0], ["Ga", "4b", 0.25, 0, 0.5], ["Ga", "4g", 0, 0.25, 0.8266]], "relaxed_in": "r²SCAN", "starting_structure": "a calculated one, made by putting other elements into a structure from the Materials Project or the Crystallography Open Database and relaxing it with the learned potential PET-OMat"}, "ground_state": {"method": "r²SCAN", "program": "our DFT code", "energy_above_hull_meV_per_atom": 0, "magnetic_order": "none"}, "run_times": {"this_property": ["Our DFT code, r²SCAN single point with Bader charges (8 atoms, 800 k-points): 34 s on 4 vCPUs (AMD EPYC)."]}}